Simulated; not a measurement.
{"formula": "La3AlS6", "space_group": "Cmc2_1", "property": "core-level shift in X-ray photoemission", "of": {"line": "La 3d", "reference": "fcc lanthanum, in space group 225"}, "method": {"name": "r²SCAN without spin–orbit coupling, with a core electron taken out of one atom in a supercell of 40 atoms, and the valence electrons relaxed (ΔSCF). Our own script subtracts the reference crystal's result", "program": "VASP 6.6.1, with our DFT code and pydefect 0.10.1 for a charged supercell's images", "known_error": "We have set no line of La against a measurement, and it may miss by more than other elements' did. In our tests on 31 lines of mostly covalent crystals with a gap and no oxygen or halogen, it missed the measured shifts by 0.3 eV on average, usually too high, and by about 0.9 in diamond, AlN and ZnS, while in ionic oxides most shifts were about 1 eV too high."}, "notes": ["The hole leaves the supercell charged. The screening part includes a correction of +0.37 eV for its periodic images, with the electrons' permittivity of 5.4 to 5.6 that our DFT code gives in r²SCAN.", "Counted from the valence band's top, as the known error's measurements of such crystals are too, a shift tells as much of that top as of the atom's charge. Counted from the Fermi level, as most spectra are, the line would lie higher by up to that top's real distance from the conduction band. The top is r²SCAN's, whose error differs between kinds of state, so a small shift between two crystals with unlike tops may be the functional's.", "A real line of La is often split, since a hole can change the filling of the f shell or couple to it, and this gives only one energy for it. The shell needn't screen the hole here as it does in the reference, which can itself shift the line by 1 eV or more. In our tests, a second code's shift was 0.7 eV lower than VASP's for La in LaN, and 1.2 for Ce in CeO₂.", "The sites of La are numbered as the structure lists them, and a value without a site is the mean over its atoms.", "A positive shift is a higher binding energy than the reference's. The initial-state part is from the level's depth in the ground state, and the screening part is positive where the hole is screened less well than in the reference. Satellites, vibrations and surfaces are left out.", "The level's depth is from the crystal's own cell, and the screening part from two runs of the supercell with the same settings, with the hole and without. There the hole's atom is a species of its own, and the others may have softer PAW files.", "The reference was calculated at its structure as relaxed in r²SCAN.", "The remaining notes are on the crystal's structure and ground state.", "The gap in r²SCAN+rVV10 is typically 20 to 30% too narrow, by our tests."], "values": {"binding_energy_shift_eV": 0.7, "initial_state_part_eV": -1.62, "screening_part_eV": 2.32, "binding_energy_shift_by_site_eV": {"La1": 0.59, "La2": 0.76}, "initial_state_part_by_site_eV": {"La1": -1.75, "La2": -1.55}, "screening_part_by_site_eV": {"La1": 2.34, "La2": 2.31}, "counted_from": "the valence band's top", "reference_counted_from": "the Fermi level"}, "structure": {"cell": {"a": 11.137, "b": 13.865, "c": 6.699}, "sites": [["La", "4a", 0, 0.1043, 0], ["La", "8b", 0.1857, 0.3983, 0.07], ["Al", "4a", 0, 0.3037, 0.6166], ["S", "4a", 0, 0.2841, 0.2827], ["S", "4a", 0, 0.4567, 0.744], ["S", "8b", 0.1596, 0.2391, 0.7747], ["S", "8b", 0.1606, 0.0219, 0.2862]], "relaxed_in": "r²SCAN+rVV10", "starting_structure": "a calculated one from the Open Quantum Materials Database"}, "ground_state": {"method": "r²SCAN+rVV10", "program": "our DFT code", "energy_above_hull_meV_per_atom": 18, "magnetic_order": "none"}, "notes_on_the_results": {"notes": ["Only the shift is given, since we have no measured line of the reference to set a scale.", "In r²SCAN, whose gaps are usually too narrow, the hole at La2 pulls an empty level down to the valence band, and 0.1 electrons fall into it. That makes the energy less sure than usual. If a real hole does so too, its line has satellites, and this is the energy of its best screened part."]}, "run_times": {"this_property": ["Our DFT code, r²SCAN DFPT permittivity and Born charges with their ground state (20 atoms, 48 k-points, further k-points of its own for the field's response): 38 s on 16 vCPUs (Intel Xeon).", "pydefect, image-charge correction: 1 s on 4 vCPUs (AMD EPYC).", "Its runs, timed or not, include those on its reference."]}}